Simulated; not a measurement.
{"formula": "Mg2In2Sn3", "space_group": "Cmmm", "property": "plasma frequency and Fermi velocity", "method": {"name": "r²SCAN", "program": "The DFT code and BoltzTraP2 26.3.1", "known_error": "In our tests on 28 metals, its plasma frequencies missed the measured ones by 13% in the median and were mostly too high, most of all in the magnets Fe and FeSn, at 1.7 and 2.6 times the measured."}, "notes": ["BoltzTraP2 interpolated the bands from 3980 irreducible k-points. The sums over the Fermi surface are at 300 K, without spin–orbit coupling. The plasma frequency is Drude's, unscreened. All electrons are taken to have one mean free path λ, which isn't calculated. Correlations that make electrons heavier are left out.", "The remaining notes are on the crystal's structure and ground state.", "r²SCAN puts grey tin, the reference for Sn, about 0.1 eV per atom too far below white tin, the metal (against the real difference in Mehl et al., arXiv:2010.07168). So a metal's formation energy can be about 0.1 eV too high for each Sn atom, as our fit to measured intermetallics also finds, with a wide scatter. That changes its energy above the hull only where elemental Sn is a competing phase."], "values": {"plasma_frequency_eV": 7.55, "rms_fermi_velocity_1e5_m_per_s": 11.2, "resistivity_times_mean_free_path_1e-16_ohm_m2": 10.3, "lowest_plasma_frequency_eV": 6.42, "highest_plasma_frequency_eV": 8.33, "resistivity_times_mean_free_path_along_best_axis_1e-16_ohm_m2": 8.9, "resistivity_times_mean_free_path_along_worst_axis_1e-16_ohm_m2": 13.0}, "structure": {"cell": {"a": 4.446, "b": 24.134, "c": 3.271}, "sites": [["Mg", "4i", 0, 0.1446, 0], ["In", "4j", 0, 0.2916, 0.5], ["Sn", "2a", 0, 0, 0], ["Sn", "4j", 0, 0.4236, 0.5]], "relaxed_in": "r²SCAN", "starting_structure": "a calculated one from the Alexandria database"}, "ground_state": {"method": "r²SCAN", "program": "dft", "energy_above_hull_meV_per_atom": 144, "magnetic_order": "none"}, "notes_on_the_results": {"notes": ["The plasma frequency is 8.33 eV along b, 7.78 along c and 6.42 along a, with a root mean square of 7.55. On their own k-mesh, these sums have 0.43 states per eV and atom at the Fermi level.", "The resistivity times λ is 8.90 × 10⁻¹⁶ Ω m² along b, 9.81 along c and 13.0 along a, with a harmonic mean of 10.3."]}, "run_times": {"this_property": ["r²SCAN single point with band energies (7 atoms, 240 k-points, bands at 92 k-points): 16 s on 4 vCPUs (AMD EPYC).", "r²SCAN single point with band energies, 9 runs (7 atoms, 240 k-points): from 9 s (bands at 320 k-points) to 30 s (bands at 1,990 k-points) on 16 vCPUs (AMD EPYC), summing to 2.5 min.", "BoltzTraP2, band interpolation and Boltzmann transport, 4 runs (7 atoms, 7 bands): from 17 s (216 irreducible k-points) to 26 s (1,395 irreducible k-points) on 4 vCPUs (AMD EPYC), summing to 84 s.", "BoltzTraP2, band interpolation and Boltzmann transport (7 atoms, 7 bands, 3,980 irreducible k-points): 3.0 min on 32 vCPUs (AMD EPYC).", "Together these used 2.4 vCPU-hours."]}}